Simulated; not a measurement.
{"film": "amorphous In–Ga–Zn oxide (In:Ga:Zn = 2:1:2)", "defect": "an oxygen vacancy", "method": "Plane-wave PAW DFT in VASP 6.6.1, with the potentials In_d, Ga_d_GW, Zn, O and H, at 450 eV, in a periodic amorphous cell of about 72 metal atoms, made self-consistent at the one k-point (¼, ¼, ¼). Each run begins with a rough one in PBEsol, which in a charged cell gives a BRMIX warning, as it starts from neutral atoms. Every run is a single point at a structure that r²SCAN relaxed in our DFT code, in a cell that a learned potential had quenched. A defect's structure is a minimum from a search about one site. It needn't be the lowest there, nor its charge the stable one. The cell has one defect for about 100 O, and a uniform background cancels any charge. Its O are matched to the perfect film's by the least movement, which also names any vacant site, and a distance from the defect is from the nearest of that site and its H. The O K edge is the absorption of X-rays by one O's 1s electron, in the dipole approximation, as the mean of three polarisations. The cell is made self-consistent, without spin, with a whole 1s electron or half of one taken from that O and from the cell, in the meta-GGA r²SCAN or LAK. With that density held, the empty levels are found at four special k-points. A line's energy is its level, plus the cost in total energy of the whole hole in the same functional, plus one constant for each method, which puts crystalline ZnO's highest peak at 537.6 eV, the median of seven published spectra, which span 1.1 eV. Lines are Gaussians, 1 eV wide at half height, and there are no vibrations or excitations of a second electron. Everything is for 528 to 548 eV. The edge is where the cross-section first reaches 0.25 Mb, the mean energy is weighted by it, and a peak is a maximum that stands out by 3% of the highest. An initial-state shift is the depth of r²SCAN's 1s level with no hole, less the mean in the perfect cell. For that, the levels of the half of the atoms that lie furthest from the defect are aligned with the perfect cell's. The O is the hydroxyl's, or at a vacancy the one within 4 Å whose level the vacancy changes most, up or down. It's compared with the O at the same site of the perfect film. A film's spectrum would be the mean over all its O. In, Ga and Zn count as bonded to O within 2.65, 2.35 and 2.5 Å, and to H within 2.45, 2.2 and 2.25, and H to O within 1.3.", "film's_making": "The film is modelled by 7 cubic, periodic and stoichiometric cells of 161 atoms, with no surface and no hydrogen of their own. A learned potential cooled each from a melt, at 10 K/ps from 1,900 to 700 K, at no pressure. 1 more of this film's cells was dropped for beginning to crystallise. r²SCAN relaxed the cells to zero pressure, though a cube keeps a shear stress of about 1 GPa, and aged them: it put a vacancy (neutral, and +2) or a proton at each O, or a hydride beside each metal atom, relaxed, undid that and relaxed again, and kept any form that was over 0.04 eV lower with no O–O or metal–metal bond. A wider search can still find lower ones. A sputtered or ALD film isn't made so, and its structure may differ.", "known_errors": "At three sites in r²SCAN with a whole hole, a 3×3×3 mesh in place of the four k-points changed the cross-section by 1% on average, and moved the edge and peaks by at most 0.1 eV, though a faint peak can come or go. No larger cell was tried, and no second code has repeated a spectrum.", "lab_check": "Six measured peaks of crystalline β-Ga₂O₃, In₂O₃ and Mg(OH)₂ were compared with our nearest ones. On the scale that we had fixed beforehand, from the highest peaks of ZnO and MgO, r²SCAN's with a whole hole were 1.0 eV off on average, or 30% of the peaks' spacing, which misses our bar of 15%. That matched different peaks of MgO, so after seeing the spectra we set the scale here on ZnO alone. On it the miss is 0.5 eV (15%) with a whole hole in either functional, which is no fresh test. Half a hole does as well on the oxides, but gives no separate first peak in the hydroxide. The heights weren't checked, and we found no measured spectrum of a film like these or of a defect.", "series": "O K edges: oxygen vacancies in amorphous In–Ga–Zn oxide (In:Ga:Zn = 2:1:2)", "cell": {"name": "cell 5, site 159", "atoms_with_no_defect": "In28 Ga14 Zn28 O91", "side_Å": 12.76, "film's_density_g/cm³": 6.03}, "charge": "0", "metals_about_the_vacant_site_in_the_perfect_film": "GaZn3", "atoms_within_4_Å_of_the_defect_or_described_below,_by_their_numbers_in_this_cell,_xyz_in_Å": "the vacant site: 0.00 0.00 0.00; Zn 64: -0.22 -0.27 1.10; Ga 29: -1.02 -1.26 -1.00; Zn 49: -1.48 1.55 -0.79; O 95: 1.68 0.36 1.55; Zn 55: 2.59 -0.25 -0.05; O 120: -2.27 -0.28 1.65; O 75: -2.07 0.09 -1.94; O 100: 1.05 0.72 -2.74; O 117: -0.22 -1.62 -2.67; O 96: -0.23 2.92 -1.09; O 110: -0.12 -1.42 2.82; O 89: 0.73 -3.16 -0.02; O 144: 2.95 1.77 -0.40; O 146: -2.49 -2.39 -0.65; Zn 62: 0.90 -2.93 1.83; O 94: 2.89 -1.59 -1.40; In 17: 1.69 2.51 -1.93; Zn 56: 1.83 -1.16 -2.98; In 24: -0.77 0.34 -3.66; Zn 43: 1.75 -0.56 3.32; O 99: -3.24 1.98 -0.21; In 8: 2.87 2.16 1.67", "about_this_form": ["In r²SCAN this form's highest filled level lies 0.3 to 0.7 eV under the conduction edge. "], "O": "atom 110", "is": "the most changed O within 4 Å", "neighbours_(and_how_many_O_each_metal_has)": "Ga at 1.89 Å (5 O), Zn at 2.07 Å (3 O), Zn at 2.07 Å (4 O), Zn at 2.12 Å (5 O), Zn at 2.32 Å (4 O)", "from_the_defect_Å": 3.16, "in_the_perfect_film": "Ga at 1.91 Å (5 O), Zn at 1.97 Å (4 O), Zn at 2.01 Å (5 O), Zn at 2.06 Å (4 O)", "moved_from_there_Å": 0.15, "initial-state_shift_in_r²SCAN_eV": 0.06, "of_which_the_change_from_the_perfect_film_eV": 0.41, "absorption_in_the_perfect_film": {"cross-section_in_Mb_at_every_0.5_eV_from_528_eV": {"r²SCAN, whole hole": "0.00 0.00 0.00 0.00 0.00 0.02 0.05 0.10 0.15 0.23 0.41 0.73 1.03 1.11 1.04 0.95 0.87 0.75 0.69 0.64 0.59 0.60 0.65 0.69 0.71 0.67 0.63 0.55 0.45 0.41 0.43 0.48 0.53 0.52 0.47 0.40 0.34 0.32 0.31 0.30 0.33", "r²SCAN, half a hole": "0.00 0.00 0.00 0.01 0.02 0.05 0.09 0.12 0.15 0.25 0.41 0.60 0.85 1.06 1.07 1.10 1.06 0.93 0.82 0.70 0.66 0.70 0.76 0.85 0.88 0.87 0.79 0.65 0.55 0.54 0.57 0.62 0.65 0.63 0.55 0.46 0.42 0.40 0.35 0.36 0.42", "LAK, whole hole": "0.00 0.00 0.00 0.00 0.01 0.02 0.06 0.10 0.15 0.24 0.46 0.77 1.02 1.06 1.00 0.92 0.83 0.69 0.64 0.60 0.57 0.58 0.62 0.66 0.67 0.64 0.61 0.52 0.44 0.41 0.43 0.47 0.52 0.51 0.45 0.38 0.32 0.31 0.31 0.30 0.34"}, "peaks_in_eV_(and_Mb)": {"r²SCAN, whole hole": "534.4 (1.11), 539.9 (0.71), 544.2 (0.53)", "r²SCAN, half a hole": "535.6 (1.10), 539.9 (0.88), 544.0 (0.65)", "LAK, whole hole": "534.3 (1.07), 539.8 (0.67), 544.2 (0.52)"}, "edge_eV": {"r²SCAN, whole hole": 532.59, "r²SCAN, half a hole": 532.52, "LAK, whole hole": 532.53}, "mean_energy_eV": {"r²SCAN, whole hole": 538.89, "r²SCAN, half a hole": 539.19, "LAK, whole hole": 538.85}}, "absorption_with_the_defect": {"cross-section_in_Mb_at_every_0.5_eV_from_528_eV": {"r²SCAN, whole hole": "0.00 0.00 0.00 0.00 0.00 0.02 0.05 0.09 0.15 0.25 0.39 0.65 1.05 1.33 1.25 1.00 0.78 0.66 0.63 0.63 0.62 0.65 0.66 0.64 0.69 0.75 0.76 0.68 0.57 0.48 0.44 0.44 0.43 0.40 0.35 0.33 0.33 0.33 0.32 0.31 0.31", "r²SCAN, half a hole": "0.00 0.00 0.00 0.00 0.02 0.05 0.08 0.12 0.18 0.25 0.37 0.59 0.90 1.26 1.35 1.19 0.97 0.82 0.73 0.66 0.70 0.78 0.77 0.78 0.86 0.94 0.95 0.86 0.74 0.65 0.61 0.57 0.54 0.48 0.42 0.40 0.40 0.39 0.36 0.35 0.37", "LAK, whole hole": "0.00 0.00 0.00 0.00 0.00 0.02 0.06 0.10 0.16 0.26 0.40 0.69 1.09 1.29 1.17 0.92 0.73 0.61 0.58 0.59 0.61 0.64 0.63 0.62 0.66 0.70 0.72 0.66 0.56 0.47 0.44 0.43 0.42 0.39 0.34 0.32 0.32 0.32 0.31 0.30 0.30"}, "peaks_in_eV_(and_Mb)": {"r²SCAN, whole hole": "534.6 (1.34), 540.8 (0.76)", "r²SCAN, half a hole": "534.8 (1.36), 540.8 (0.96)", "LAK, whole hole": "534.5 (1.30), 540.9 (0.72)"}, "edge_eV": {"r²SCAN, whole hole": 532.5, "r²SCAN, half a hole": 532.48, "LAK, whole hole": 532.45}, "mean_energy_eV": {"r²SCAN, whole hole": 538.78, "r²SCAN, half a hole": 539.06, "LAK, whole hole": 538.75}}, "change_from_the_perfect_film_eV": {"edge": {"r²SCAN, whole hole": -0.09, "r²SCAN, half a hole": -0.04, "LAK, whole hole": -0.07}, "mean energy": {"r²SCAN, whole hole": -0.11, "r²SCAN, half a hole": -0.13, "LAK, whole hole": -0.11}}, "run_times": ["r²SCAN ground state, with core levels and field gradients, in VASP, 2 runs (160 to 161 atoms): 564 to 667 s each on 16 vCPUs (AMD EPYC).", "r²SCAN single point with a core hole, and its absorption at that density, in VASP, 2 runs (160 to 161 atoms): 2,165 to 3,057 s each on 16 vCPUs (AMD EPYC, Intel Xeon).", "r²SCAN single point with half a core hole, and its absorption at that density, in VASP, 2 runs (160 to 161 atoms): 2,457 to 2,753 s each on 16 vCPUs (AMD EPYC, Intel Xeon).", "LAK single point with a core hole, and its absorption at that density, in VASP, 2 runs (160 to 161 atoms): 2,044 to 2,079 s each on 16 vCPUs (AMD EPYC, Intel Xeon).", "LAK ground state, with core levels and field gradients, in VASP, 2 runs (160 to 161 atoms): 592 to 649 s each on 16 vCPUs (Intel Xeon)."]}